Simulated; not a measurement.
{"formula": "MgH4C4O6", "space_group": "C2/c", "property": "Seebeck coefficient against doping and temperature", "of": {"carriers": "holes"}, "method": {"name": "Boltzmann equation at a constant relaxation time, on HSE06's bands with spin–orbit coupling, as our own script fitted them to its levels and r²SCAN's", "program": "The DFT code and BoltzTraP2 26.3.1", "known_error": "In our only tests with gaps over 1 eV in r²SCAN, on three oxides and TiCoSb, whose gaps reach 2.2 eV, it fell short of all 14 measured coefficients, typically by a third. Our checks add no k-points between the lines that a note describes, so a value can occasionally be off by several times what they show, above all where many bands cross near an edge, as in a supercell."}, "notes": ["Each mass is that of one parabolic band with as many holes and the same conductivity or Seebeck coefficient.", "The values without an axis are for grains of all orientations side by side. In so low a symmetry the axes are the conductivity's principal ones, which are found anew at each doping and temperature.", "While one sign of carrier conducts, the coefficient depends on how the relaxation time changes with energy, and not on its length. The second set of values has scattering in proportion to the density of states, which in doped crystals missed measurements by more, nearly always falling short, and sometimes had the wrong sign.", "Doping only moves the Fermi level in the static crystal's bands, which is crude at 10²¹ per cm³. Phonon drag and polarons are left out, and whether the crystal can be so doped or so heated isn't calculated.", "The remaining notes are on the crystal's structure and ground state.", "The gap in r²SCAN is typically 20 to 30% too narrow, by our tests."], "caution": "Some of these results are doubtful; see the notes after them.", "structure": {"cell": {"a": 6.774, "b": 9.36, "c": 9.437, "beta": 108.1}, "sites": [["Mg", "4e", 0, 0.1434, 0.25], ["H", "8f", 0.0956, 0.1609, 0.5556], ["H", "8f", 0.0722, 0.3534, 0.9248], ["C", "8f", 0.1538, 0.283, 0.0166], ["C", "8f", 0.2271, 0.3695, 0.1608], ["O", "8f", 0.0215, 0.1733, 0.0372], ["O", "8f", 0.2123, 0.0061, 0.8457], ["O", "8f", 0.2242, 0.3047, 0.2782]], "relaxed_in": "r²SCAN", "starting_structure": "a measured one from the Crystallography Open Database"}, "values": {"net_doping_per_cm3": [1e+18, 1e+19, 1e+20, 1e+21], "seebeck_coefficient_microvolt_per_K": {"300 K": [740, 541, 343, 144], "600 K": [784, 586, 387, 186], "900 K": [802, 604, 405, 203]}, "seebeck_coefficient_with_scattering_by_density_of_states_microvolt_per_K": {"300 K": [721, 523, 324, 127], "600 K": [772, 574, 375, 175], "900 K": [796, 597, 399, 198]}, "seebeck_coefficient_by_axis_microvolt_per_K": {"best conducting": {"300 K": [739, 541, 342, 143], "600 K": [776, 577, 378, 175], "900 K": [791, 592, 393, 190]}, "second": {"300 K": [732, 533, 335, 135], "600 K": [784, 586, 387, 189], "900 K": [807, 609, 410, 210]}, "third": {"300 K": [837, 639, 441, 245], "600 K": [862, 664, 465, 260], "900 K": [857, 658, 459, 255]}}, "conductivity_over_relaxation_time_1e18_per_ohm_m_s": {"300 K": [0.0042, 0.042, 0.42, 3.7], "600 K": [0.0028, 0.028, 0.28, 2.5], "900 K": [0.0021, 0.021, 0.2, 1.9]}, "conductivity_over_relaxation_time_by_axis_1e18_per_ohm_m_s": {"best conducting": {"300 K": [0.0078, 0.078, 0.77, 6.9], "600 K": [0.0051, 0.051, 0.5, 4.5], "900 K": [0.0035, 0.035, 0.35, 3.1]}, "second": {"300 K": [0.0044, 0.044, 0.44, 3.8], "600 K": [0.0029, 0.029, 0.28, 2.6], "900 K": [0.0021, 0.021, 0.21, 1.9]}, "third": {"300 K": [0.0004, 0.004, 0.041, 0.48], "600 K": [0.00057, 0.0057, 0.057, 0.6], "900 K": [0.00057, 0.0057, 0.057, 0.57]}}, "fermi_level_below_the_valence_band_top_eV": {"300 K": [-0.17, -0.11, -0.05, 0.02], "600 K": [-0.39, -0.27, -0.15, -0.02], "900 K": [-0.63, -0.45, -0.27, -0.08]}, "conductivity_mass_in_electron_masses": {"300 K": [6.7, 6.7, 6.8, 7.5], "600 K": [10, 10, 10, 11], "900 K": [14, 14, 14, 15]}, "seebeck_mass_in_electron_masses": {"300 K": [6.7, 6.7, 6.6, 5.8], "600 K": [4.8, 4.8, 4.7, 4.3], "900 K": [3.6, 3.6, 3.6, 3.3]}, "highest_power_factor_over_relaxation_time_1e10_W_per_m_K2_s": {"300 K": 8.4, "600 K": 8.9, "900 K": 7.7}, "doping_at_that_power_factor_per_cm3": {"300 K": 6e+20, "600 K": 9e+20, "900 K": 1e+21}, "seebeck_coefficient_at_that_power_factor_microvolt_per_K": {"300 K": 187, "600 K": 197, "900 K": 203}, "gap_of_these_bands_eV": 6.04}, "ground_state": {"method": "r²SCAN", "program": "dft", "energy_above_hull_meV_per_atom": 137, "magnetic_order": "none"}, "notes_on_the_results": {"notes": ["The holes are so heavy that they may hop rather than move in bands, which the calculation assumes.", "The bands are r²SCAN's, corrected by a fit to HSE06's own levels at 36 k-points. Near the edges the fit misses a point that is left out of it by about 2 meV, on average.", "The bands have a gap of 6.04 eV, against a gap of 4.73 eV in r²SCAN with spin–orbit coupling.", "Within 0.3 eV of their top, the valence bands have maxima at the zone-boundary point k = (0.5, 0.5, −0.5) (one valley). Here k is in the reciprocal axes of the conventional cell. Valleys with a barrier of under 15 meV between them count as one. Where two bands cross, the interpolation can make the crossing look like a valley.", "The sums count the calculated bands' states within 1.2 eV of the band edges, with BoltzTraP2's limit on the Fermi function's argument (fd._FD_XMAX) set to 60. For the second set, our script finds the mean squared velocity at each energy in bins of 0.005 meV, on up to eight randomly shifted k-meshes.", "BoltzTraP2 interpolated the bands from 1,606 k-points that symmetry leaves distinct, and misses further points near the edges by about 1 meV. The crystal's lattice planes lie up to 9.0 Å apart, so each k-point near a band edge was put on a line of 16 across the zone, at right angles to those planes. As a check, the sums were repeated with lines of half as many, and with a Fourier series that is smoother from one line to the next, each time with other random shifts. That changes the given tables of Seebeck coefficients and conductivities by 1% or less, with a coefficient's size taken as at least 86 μV/K and at most 500.", "The highest power factor is sought among the dopings of 10¹⁷ to 10²¹ per cm³ that give the coefficient the carriers' own sign, and leave the Fermi level within 0.5 eV of the gap. At 900 K it is still rising at one of those limits."]}, "run_times": {"this_property": ["r²SCAN+SOC single point with band energies, 4 runs (30 atoms, 45 k-points): from 15 s (bands at 6 k-points) to 32 s (bands at 65 k-points) on 16 vCPUs (AMD EPYC), summing to 99 s.", "Gaussian-process model of a hybrid's correction to the bands, 3 runs: 1 s each on 4 vCPUs (Intel Xeon), summing to 3 s.", "HSE06+SOC single point with band energies, 2 runs (30 atoms, 12 k-points, light settings): 2.0 min (bands at 18 k-points) and 2.4 min (bands at 12 k-points) on 16 vCPUs (AMD EPYC).", "r²SCAN+SOC single point with band energies, 14 runs (30 atoms, 45 k-points): from 60 s to 2.1 min (both of those: bands at 107 k-points) on 16 vCPUs (Intel Xeon), summing to 23 min.", "BoltzTraP2, band interpolation and Boltzmann transport, 3 runs (30 atoms, 11 bands): from 24 s (806 irreducible k-points) to 35 s (1,606 irreducible k-points) on 4 vCPUs (AMD EPYC), summing to 91 s.", "BoltzTraP2, band interpolation and search for valleys (30 atoms, 11 bands, 113 irreducible k-points): 3 s on 4 vCPUs (AMD EPYC).", "Together these used 7.7 vCPU-hours."]}}